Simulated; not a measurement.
{"formula": "SrCe2S4", "space_group": "I-42d", "property": "orbital make-up of the electronic states", "method": {"name": "r²SCAN, with Löwdin's projections of the states", "program": "our DFT code", "known_error": "In our tests on 61 crystals, our DFT code and VASP agreed within 0.05 eV on a centre and 1 point on a share nine times in ten, but another choice of orbitals often changes a share by 10 to 60% of itself, and typically moves a centre by 0.1 eV, or by 0.3 for an early metal's d and 0.7 for a metal's p."}, "notes": ["Our DFT code projects the states on free atoms' orbitals, made orthogonal by Löwdin's method, and our own script averages over energy, so counts and shares are approximate.", "A shell's centre is the mean energy of the middle 80% of its filled states, over all its element's atoms, and its marks are the means around their 10% and 90% points. Its count includes its share of the bonds, so a formally empty shell has one too.", "Energies are from the valence-band top, and states are counted down to −12 eV, or −17 for Ce 5d and S 3p. A shell may have gaps between its marks, so its centre is a mean and needn't be a level. Weight in a distant band can pull a mark far out, and the centre too.", "The shares of the highest filled and the lowest empty state are means over any states that are degenerate with them. Those within 0.3 eV can differ, since a flatter band nearby can outweigh that state.", "The rest of the states lies in shells that aren't named, such as most elements' outer s, or in no orbital, as between the atoms. Most metals' empty p shells aren't projected on, so their neighbours' counts and shares take in part of that weight.", "The empty d shell of Sr is projected on for the shares, and not for the counts.", "The d shells of Sr and Ce are wide enough to take in part of the neighbours' states, so their weight in the filled states can be too high.", "These states are calculated without spin–orbit coupling, which would split Ce 4f.", "The remaining notes are on the crystal's structure and ground state.", "r²SCAN leaves the 4f electron of trivalent Ce at the Fermi level, which can make an insulator a metal. A partly filled 4f shell has several states in r²SCAN, and a calculation can end in one that is up to 0.1 eV per atom above the lowest.", "r²SCAN can choose the wrong magnetic order, or give one to a crystal that really has none."], "caution": "The crystal's structure or ground state is in some doubt; see the notes after the results.", "values": {"filled_shells": {"Ce 5d": {"electrons_per_atom": 1.7, "centre_eV": null, "lower_mark_eV": null, "upper_mark_eV": -2.1}, "Ce 4f": {"electrons_per_atom": 1.2, "centre_eV": -0.25, "lower_mark_eV": -2.3, "upper_mark_eV": 0.0}, "S 3p": {"electrons_per_atom": 4.8, "centre_eV": -3.01, "lower_mark_eV": -4.3, "upper_mark_eV": -1.8}}, "shares_within_0.3_eV_of_the_valence_band_top_percent": {"Ce 4f": 98, "S 3p": 1, "Ce 5d": 1}, "shares_within_0.3_eV_of_the_conduction_band_bottom_percent": {"Ce 4f": 92, "Ce 5d": 4, "S 3p": 2, "Sr 4d": 1, "the rest": 1}, "shares_of_the_highest_filled_state_percent": {"Ce 4f": 98, "S 3p": 1}, "shares_of_the_lowest_empty_state_percent": {"Ce 4f": 88, "Ce 5d": 9, "Sr 4d": 1, "S 3p": 1, "the rest": 1}}, "structure": {"cell": {"a": 8.765, "c": 8.717}, "sites": [["Sr", "4a", 0, 0, 0], ["Ce", "8d", 0.3727, 0.25, 0.125], ["S", "16e", 0.0739, 0.1746, 0.3092]], "relaxed_in": "r²SCAN", "starting_structure": "a calculated one from the Materials Project"}, "ground_state": {"method": "r²SCAN", "program": "our DFT code", "energy_above_hull_meV_per_atom": 0, "magnetic_order": "antiferromagnetic", "kind_of_order_is_decided_in_this_method": false}, "notes_on_the_results": {"notes": ["Part of Ce 5d lies far down, among the s bands, which pull its lower mark down to −12.4 eV, and can pull its centre too, which comes out at −4.26 eV, so neither is given as a value.", "The remaining notes are on the crystal's structure and ground state.", "The magnetic order is undecided, since the states that were compared may fill their orbitals differently.", "Beside the open 4f shell of trivalent Ce, the gap in r²SCAN usually opens at the 4f levels, and one of this size was typically a third of HSE06's in our tests."]}, "run_times": {"this_property": ["Our DFT code, r²SCAN single point with density of states, 2 runs (28 atoms, 48 k-points, 320-point k-mesh for the density of states, spin-polarised): 12 to 16 min each on 16 vCPUs (Intel Xeon).", "Of these, the runs added for the analysis of the shells (methods run: r²SCAN) used 4.1 vCPU-hours.", "Of these, the runs added for the analysis of the band edges (methods run: r²SCAN) used 3.2 vCPU-hours.", "A calculation may also rest on runs that weren't added for it."]}}